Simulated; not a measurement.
{"step": "Ti(cyclo[CCHCHCHCH])(CH3)2(Cp)* → Ti(CH3)2(Cp)* + cyclo[CCHCHCHCH]*", "abbreviations": {"Cp": "cyclopentadienyl, C5H5"}, "face": "C54-TiSi₂(111)", "about": "Part of a network of reactions for the thermal atomic layer deposition of TiSi2 on itself. The slab was cut from the crystal at rev-vdW-DF2's lattice (a = 4.805, b = 8.267, c = 8.541 Å), and is 6.9 Å thick, with its lowest 42% of atoms held and Si outermost. In rev-vdW-DF2 it had the lowest surface energy of 26 endings of 9 low-index faces that aren't polar, each in its smallest cell, at chemical potentials midway between those of the film's equilibria with its two neighbouring solids. In rev-vdW-DF2's tests of this slab with Cl, CO and an adatom, a finer k-mesh than the energies' moved an energy of adsorption by up to 0.01 eV (1.1%), a wider cell (where the site was the same) by 0.006 eV (0.5%), and more held layers by 0.04 eV (3.5%), where the percentages are of those energies' mean size. The film is taken to be this form of the crystal, though it may grow in another, or be amorphous.", "method": "Plane-wave PAW DFT in our DFT code. rev-vdW-DF2 made the structures and vibrations, from starts that learned potentials proposed, and r²SCAN+rVV10, optB88-vdW and RPBE are single points on those structures. optB88-vdW is close kin to rev-vdW-DF2, so their agreement shows little, and RPBE has no dispersion, so it binds large fragments too weakly. A star marks what is adsorbed. Each fragment is alone in its cell on a clean face, where a film that grows is crowded and rough. Energies are electronic, with no zero-point energy unless they say so. The slab is Ti32Si64, with its lowest 40 atoms held, in a cell of 1.82 nm² by 27.5 Å, with a dipole correction. Its k-mesh is 2×2 shifted for structures and 2×2 shifted for energies, which are extrapolated from a Gaussian smearing of 0.2 eV. Each energy had a search for lower electronic states. rev-vdW-DF2's also tested for a magnet, and the other methods have spin only where it found one. Wavenumbers are with the slab held still, so by the reduced mass the stretch of a bond to one of its atoms is too low, by up to about half where that atom is much the lighter. Reactants and products are each at their lowest found, and apart, from runs that aren't among those timed here. Atoms count as bonded within 1.22 times the sum of their covalent radii plus 0.1 Å, and hollows of different stacking aren't told apart.", "search": "The learned potential PET-MAD began 32 scans, and refined the lowest, which it also tried at 24 other places. Another learned potential climbed from 32 copies of the lowest tops. DFT tried 2 of the lowest paths, and a lower one may exist. Moves between sites and conformers are taken to be faster than the step. One calculator jumped between all these structures, which is the likely cause of any warning on its trajectory's energy.", "known_errors": ["Against 15 barriers of small molecules on Ru, Rh, Ir and NiAl, derived from measurements (three are those of functionals that match molecular beams, one of them RPBE), the mean absolute error was 0.41 eV (46% of the mean size) in rev-vdW-DF2, 0.50 (55%) in r²SCAN+rVV10, 0.35 (39%) in optB88-vdW and 0.16 (18%) in RPBE. On average rev-vdW-DF2 put the 7 from the gas 0.56 eV (77%) too low, the 5 splittings on the surface 0.29 eV (31%) too low and the 3 recombinations 0.28 eV (22%) too high. In rev-vdW-DF2, 29 differences between them of over 0.2 eV (0.87 on average) were 58% off, and 86% had the right sign. So rev-vdW-DF2 missed our pass mark (0.2 eV and 25%, with differences under 50% off and 85% right in sign). RPBE met it. Trends between faces are barely tested. No measured case had a halogen, a precursor or a large ligand, or was on Mo or a silicide.", "In all 26 whole reactions that were checked against tabulated enthalpies (of metal halides, carbonyls and RuO₄), all four methods put the way from the gaseous precursor to the film too far uphill, by a mean 1.6 to 1.9 eV a molecule (47% to 57% of the mean size). Their spread doesn't show this error, and how it's shared among the steps is unknown.", "A random 162 steps were searched again on PET-MAD alone, about three times as hard and from another seed. In rev-vdW-DF2 its top was over 0.1 eV lower (about 14% of a typical barrier) in 24, and that much higher in 11. Only 10 of the lower ones were converged saddles that lead to the products, and those were at most 0.5 eV lower.", "As a test of the program alone, VASP made r²SCAN+rVV10 single points on the same structures for 1099 steps of smaller fragments without spin. Its barriers differed from our DFT code's by a mean 0.004 eV (0.6% of their mean size), and by at most 0.03."], "outcome": "On the lowest proposed path DFT couldn't converge this step's saddle, so the barrier is only an estimate, which may be too high or too low. The top is no stationary point: DFT relaxed it with its reacting coordinates held where PET-MAD's path was highest, and with springs on any other bond within the adsorbate that was about to part. ", "reaction_energy_eV": {"rev-vdW-DF2": 0.24, "r²SCAN+rVV10": 0.44, "optB88-vdW": 0.35, "RPBE": 0.6, "range": "0.36 eV, 88% of their mean size (0.20 eV without RPBE)", "signs": "agree"}, "in_rev-vdW-DF2": {"apart": {"Ti(cyclo[CCHCHCHCH])(CH3)2(Cp)*": "C to 1 Si and 1 Ti", "Ti(CH3)2(Cp)*": "Ti to 2 Si and 1 Ti; C to 1 Si", "cyclo[CCHCHCHCH]*": "C to 1 Si and 1 Ti; C to 1 Ti (×4)"}, "at_the_top": {"bonds_to_the_slab_Å": {"Ti1–Si(s)": [2.92], "C20–Si(s)": [1.87], "C20–Ti(s)": [2.4]}, "own_bonds_Å": {"Ti1–C2": 2.13, "Ti1–C6": 2.13, "Ti1–C10": 2.33, "Ti1–C12": 2.33, "C10–C12": 1.42, "Ti1–C14": 2.4, "C12–C14": 1.42, "Ti1–C16": 2.42, "C14–C16": 1.42, "Ti1–C18": 2.38, "C10–C18": 1.42, "C16–C18": 1.42, "Ti1–C20": 2.59, "C20–C21": 1.44, "C21–C23": 1.42, "C23–C25": 1.4, "Ti1–C27": 2.52, "C20–C27": 1.45, "C25–C27": 1.41}, "bader_charge_e": -0.8, "bader_charges_e": {"Ti1": 1.69, "C2": -0.36, "C6": -0.41, "C10": -0.12, "C12": -0.15, "C14": -0.14, "C16": -0.13, "C18": -0.1, "C20": -1.0, "C21": -0.12, "C23": -0.06, "C25": -0.04, "C27": -0.19}, "work_function_eV": {"clean": 4.68, "with_it": 4.3}, "d_band_centre_of_the_bonded_atoms_when_clean_eV": 1.13, "largest_move_of_a_slab_atom_Å": 0.45, "structure_Å": "Ti1 0.00 0.00 2.75; C2 -0.05 1.78 3.93; H3 -0.21 2.55 3.15; H4 -0.90 1.82 4.63; H5 0.88 2.01 4.46; C6 -2.06 0.45 2.40; H7 -2.61 -0.32 1.84; H8 -2.58 0.64 3.34; H9 -2.06 1.38 1.80; C10 0.04 -0.91 4.90; H11 0.04 -0.24 5.75; C12 1.19 -1.38 4.20; H13 2.22 -1.09 4.40; C14 0.74 -2.24 3.17; H15 1.37 -2.76 2.45; C16 -0.67 -2.28 3.20; H17 -1.31 -2.82 2.50; C18 -1.11 -1.47 4.27; H19 -2.14 -1.29 4.55; C20 2.11 -0.07 1.25; C21 3.30 -0.71 1.75; H22 3.53 -1.77 1.68; C23 3.93 0.18 2.66; H24 4.84 -0.04 3.22; C25 3.15 1.33 2.78; H26 3.39 2.21 3.37; C27 2.04 1.22 1.92; H28 1.41 2.05 1.59; Si(s) 0.86 -0.85 0.09; Ti(s) 3.18 0.03 -0.90"}}, "notes": ["Whatever has over nine atoms other than H is in a wider cell than the rest. Each energy is taken against its own cell's clean slab."], "doubts": ["Some of these results are doubtful; see the notes after them."], "notes_on_the_results": {"doubts": ["cyclo[CCHCHCHCH]* moves an atom of the slab by 1.14 Å, so it doesn't simply lie on the face as that was cut."]}, "run_times": ["a search for a fragment's poses with the learned potential PET-MAD (124 atoms): 1,318 s on 16 vCPUs (Intel Xeon).", "a search for a step's saddles with the learned potential PET-MAD (124 atoms): 2,736 s on 16 vCPUs (AMD EPYC).", "rev-vdW-DF2 search for a saddle and its ends in our DFT code, with the learned potential PET-MAD choosing the steps, 2 runs (124 atoms): 397 to 3,069 s each on 16 vCPUs (AMD EPYC).", "rev-vdW-DF2 relaxation of a slab in our DFT code (96 atoms): 48 s on 16 vCPUs (AMD EPYC).", "rev-vdW-DF2 single point on a slab in our DFT code, with a search for lower electronic states, 3 runs (96 to 124 atoms): 40 to 329 s each on 16 vCPUs (AMD EPYC, Intel Xeon).", "r²SCAN+rVV10 single point on a slab in our DFT code, with a search for lower electronic states, 2 runs (96 to 124 atoms): 135 to 196 s each on 16 vCPUs (AMD EPYC, Intel Xeon).", "optB88-vdW single point on a slab in our DFT code, with a search for lower electronic states, 2 runs (96 to 124 atoms): 49 to 52 s each on 16 vCPUs (AMD EPYC).", "RPBE single point on a slab in our DFT code, with a search for lower electronic states, 2 runs (96 to 124 atoms): 27 to 56 s each on 16 vCPUs (AMD EPYC, Intel Xeon).", "searches for saddles and their ends with a learned potential, and not DFT (124 atoms): 10 s on one shared H100.", "rev-vdW-DF2 force constants of an adsorbate by finite differences in our DFT code, 5 runs (124 atoms): 724 to 949 s each on 16 vCPUs (AMD EPYC)."]}